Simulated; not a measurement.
{"formula": "PbMoO4", "space_group": "I4_1/a", "property": "phonon spectrum", "method": {"name": "harmonic phonons by finite displacements in r²SCAN", "program": "The DFT code for the forces and phonopy 4.13 for the interpolation, with our own scripts for the force constants and sums", "known_error": "In our tests of r²SCAN on insulators without moments, the highest optical frequency at Γ, without any longitudinal shift, was typically 1.3% from the measured one (91 crystals) and the entropy at 298 K 1.2% (62), with nine in ten within about 6 and 4%, but one soft polar mode was 30% too low."}, "notes": ["The force constants are from frozen waves at 4 distinct wavevectors, on a superlattice that is at least 10 Å across.", "The LO–TO splitting is from Born charges and ε∞ found by perturbation theory with r²SCAN.", "The optical frequencies at Γ are without the shift of the longitudinal modes.", "The sums over the modes are given whether or not the crystal survives to each temperature, and leave out anharmonicity and thermal expansion.", "An instability between the calculated wavevectors could be missed, as could a weak one to a uniform strain.", "The Debye temperature is that of a Debye spectrum with the same mean frequency, and can lie far from the usual one, which rests on the sound waves.", "The dispersion's lines are in the reciprocal axes of the conventional cell, and run from Γ up to the wave that doubles the primitive cell. A point with * is interpolated, which is least sure for the lowest branches, and can make a real mode imaginary. At ζ = 0 the longitudinal modes have their shift for that direction.", "Wavevectors q are in the reciprocal axes of the conventional cell.", "The vibrations are calculated without spin–orbit coupling, which can shift them with such heavy atoms.", "The remaining notes are on the crystal's structure and ground state.", "The gap in r²SCAN is typically 20 to 30% too narrow, by our tests.", "With spin–orbit coupling a gap in r²SCAN is usually too narrow, so it needn't be nearer the real one than the gap without."], "caution": "The crystal's structure or ground state is in some doubt; see the notes after the results.", "structure": {"origin_choice": 2, "cell": {"a": 5.455, "c": 12.065}, "sites": [["Pb", "4a", 0, 0.25, 0.125], ["Mo", "4b", 0, 0.25, 0.625], ["O", "16f", 0.1385, 0.0166, 0.7063]], "relaxed_in": "r²SCAN", "starting_structure": "a measured one from the Crystallography Open Database"}, "values": {"has_imaginary_modes": false, "highest_frequency_cm-1": 895, "optical_frequencies_at_gamma_cm-1": [60, 60, 67, 71, 77, 81, 81, 109, 109, 109, 109, 177, 196, 196, 216, 257, 298, 298, 315, 316, 354, 359, 359, 370, 388, 758, 758, 764, 766, 766, 782, 884, 884], "highest_longitudinal_frequency_at_gamma_cm-1": 893, "frequencies_at_zone_boundary_cm-1": {"q = (0, 0, 1)": [39, 39, 49, 49, 80, 80, 91, 91, 98, 98, 107, 107, 146, 146, 166, 166, 172, 172, 287, 287, 314, 314, 344, 344, 370, 370, 374, 374, 755, 755, 769, 769, 834, 834, 885, 885], "q = (1/2, 0, 1/2)": [43, 51, 53, 64, 69, 82, 86, 90, 98, 112, 113, 116, 157, 164, 174, 183, 188, 227, 263, 298, 304, 306, 312, 340, 356, 361, 369, 374, 750, 758, 761, 780, 805, 877, 883, 885], "q = (1/2, 1/2, 0)": [45, 45, 61, 61, 70, 70, 80, 80, 99, 99, 116, 116, 157, 157, 166, 166, 188, 188, 279, 279, 313, 313, 349, 349, 354, 354, 374, 374, 765, 765, 772, 772, 820, 820, 884, 884]}, "dispersion_cm-1": {"(ζ, 0, 0)": {"ζ = 0": [0, 0, 0, 60, 60, 67, 71, 77, 81, 107, 109, 109, 109, 159, 177, 196, 196, 216, 257, 299, 315, 315, 316, 354, 359, 359, 370, 388, 758, 758, 764, 766, 782, 884, 884, 893], "ζ = 1/2*": [39, 47, 63, 65, 67, 78, 86, 89, 97, 112, 120, 121, 154, 165, 174, 182, 191, 210, 283, 294, 302, 308, 309, 341, 357, 358, 368, 374, 749, 757, 774, 776, 799, 876, 883, 887], "ζ = 1": [39, 39, 49, 49, 80, 80, 91, 91, 98, 98, 107, 107, 146, 146, 166, 166, 172, 172, 287, 287, 314, 314, 344, 344, 370, 370, 374, 374, 755, 755, 769, 769, 834, 834, 885, 885]}, "(ζ, ζ, 0)": {"ζ = 0": [0, 0, 0, 60, 60, 67, 71, 77, 81, 107, 109, 109, 109, 159, 177, 196, 196, 216, 257, 299, 315, 315, 316, 354, 359, 359, 370, 388, 758, 758, 764, 766, 782, 884, 884, 893], "ζ = 1/4*": [33, 38, 55, 61, 63, 69, 77, 84, 100, 108, 117, 123, 133, 166, 178, 180, 195, 223, 255, 292, 295, 315, 328, 346, 351, 355, 363, 392, 760, 762, 768, 777, 781, 878, 882, 886], "ζ = 1/2": [45, 45, 61, 61, 70, 70, 80, 80, 99, 99, 116, 116, 157, 157, 166, 166, 188, 188, 279, 279, 313, 313, 349, 349, 354, 354, 374, 374, 765, 765, 772, 772, 820, 820, 884, 884]}, "(0, 0, ζ)": {"ζ = 0": [0, 0, 0, 60, 60, 71, 77, 81, 81, 109, 109, 109, 109, 131, 177, 196, 196, 216, 279, 299, 299, 315, 316, 354, 359, 359, 386, 388, 758, 758, 766, 766, 782, 871, 884, 884], "ζ = 1/2*": [27, 27, 49, 52, 52, 78, 84, 84, 96, 101, 101, 118, 127, 127, 172, 186, 186, 197, 292, 292, 293, 323, 327, 345, 365, 365, 379, 385, 755, 755, 769, 769, 800, 860, 883, 887], "ζ = 1": [39, 39, 49, 49, 80, 80, 91, 91, 98, 98, 107, 107, 146, 146, 166, 166, 172, 172, 287, 287, 314, 314, 344, 344, 370, 370, 374, 374, 755, 755, 769, 769, 834, 834, 885, 885]}}, "density_of_states": {"bin_width_cm-1": 50, "percent_of_modes": [6, 19, 11, 12, 2, 6, 11, 11, 0, 0, 0, 0, 0, 0, 0, 12, 2, 8]}, "mean_frequency_cm-1": 328, "mean_frequency_by_element_cm-1": {"Pb": 67, "Mo": 281, "O": 405}, "debye_temperature_of_the_mean_frequency_K": 629, "widest_gap_cm-1": 356, "branch_groups": [{"branches": 18, "range_cm-1": [0, 227], "kinetic_energy_percent": {"O": 45, "Pb": 33, "Mo": 22}}, {"branches": 10, "range_cm-1": [249, 392], "kinetic_energy_percent": {"O": 93}}, {"branches": 8, "range_cm-1": [748, 895], "kinetic_energy_percent": {"O": 83, "Mo": 17}}], "zero_point_energy_meV_per_atom": 61.0, "vibrational_free_energy_meV_per_atom": {"50 K": 60, "100 K": 57, "200 K": 41, "298 K": 17, "600 K": -93, "1000 K": -294}, "vibrational_entropy_J_per_K_mol_atoms": {"50 K": 3.9, "100 K": 10.0, "200 K": 19.7, "298 K": 26.9, "600 K": 42.0, "1000 K": 54.1}, "isochoric_heat_capacity_J_per_K_mol_atoms": {"50 K": 6.3, "100 K": 11.3, "200 K": 16.7, "298 K": 19.5, "600 K": 23.0, "1000 K": 24.2}, "isochoric_specific_heat_at_298_K_J_per_g_K": 0.319, "mean_on_site_force_constant_N_per_m": {"Pb": 70, "Mo": 897, "O": 223}, "rms_displacement_along_one_axis_at_298_K_Å": {"Pb": 0.111, "Mo": 0.093, "O": 0.121}, "rms_displacement_along_one_axis_at_0_K_Å": {"Pb": 0.038, "Mo": 0.038, "O": 0.066}, "rms_displacement_by_axis_at_298_K_Å": {"Pb": {"c": 0.113, "perpendicular to c": 0.11}, "Mo": {"c": 0.104, "perpendicular to c": 0.087}, "O": {"c": 0.123, "perpendicular to c": 0.119}}}, "measured": ["The measured heat capacity is 19.9 J/(K·mol of atoms), at 298.15 K (quoted by van Hattem et al., Journal of Alloys and Compounds, 2024).", "The measured standard entropy is 26.82 J/(K·mol of atoms), at 298.15 K, from low-temperature heat capacities (assessed by van Hattem et al., Journal of Alloys and Compounds, 2024).", "A measured heat capacity is at constant pressure, and so tends to lie above one at constant volume. It also includes any share of the spins and of the conduction electrons.", "A measured entropy includes any share of the spins and of the conduction electrons, and what expansion adds, which a value at a fixed volume leaves out.", "Measured: Debye temperature 190 K (scheelite, from elastic constants).", "Measured: Debye temperature 190 K (from elastic constants).", "Measured: heat capacity 119.7 J/(mol K) (298.15 K, evaluated compilation).", "Measured: heat capacity 119 J/(mol K) (tetragonal, single crystal).", "Measured: heat capacity 119.7 J/(mol K) (298.15 K).", "Measured: highest zone-centre phonon 876 cm⁻¹ (tetragonal wulfenite, powder, Raman spectroscopy).", "Measured: highest zone-centre phonon 866 cm⁻¹ (powder, Raman).", "Measured: standard entropy 166 J/(mol K) (tetragonal).", "Measured: standard entropy 166.1 J/(mol K), or 27.68 J/(K·mol of atoms) (wulfenite, 298 K).", "Measured: standard entropy 166.1 J/(mol K) (298.15 K, evaluated compilation)."], "ground_state": {"method": "r²SCAN", "program": "dft", "energy_above_hull_meV_per_atom": 0, "magnetic_order": "none"}, "notes_on_the_results": {"notes": ["The zone's boundary is listed only where a wave doubles the cell. The softest mode there has 64% of its kinetic energy on Pb, 19% on O and 17% on Mo, and moves the atoms mostly perpendicular to c.", "The remaining notes are on the crystal's structure and ground state.", "Learned potentials relaxed some other structures of this formula and put them higher, and DFT didn't calculate them, so one may still be lower."]}, "run_times": {"this_property": ["r²SCAN single point, 11 runs (12 atoms, 128 k-points): 10 to 28 s each on 4 vCPUs (AMD EPYC), summing to 4.6 min.", "r²SCAN single point, 32 runs (24 atoms, 64 k-points): 14 to 20 s each on 16 vCPUs (AMD EPYC), summing to 8.4 min.", "r²SCAN DFPT permittivity and Born charges with their ground state (12 atoms, 75 k-points, further k-points of its own for the field's response): 13 s on 16 vCPUs (AMD EPYC).", "phonopy, phonon spectrum and thermal properties from given force constants (12 atoms): 6 s on 4 vCPUs (AMD EPYC).", "phonopy, phonon density of states from given force constants (12 atoms): 4 s on 4 vCPUs (AMD EPYC).", "phonopy, phonon dispersion from given force constants (12 atoms): 2 s on 4 vCPUs (AMD EPYC).", "Together these used 2.6 vCPU-hours."]}}